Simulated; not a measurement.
{"formula": "Sb2Se3", "space_group": "Pnma", "property": "a dopant's or impurity's charge states, levels and formation energy", "of": {"defect": "H on Se's site", "site": ["Se", "4c", 0.3721, 0.25, 0.5542]}, "series": ["Guests on Se's site in Sb2Se3 (Pnma)", "H on Se's site in different crystals"], "results": {"r²SCAN+rVV10": {"method": {"name": "r²SCAN+rVV10 supercell at one k-point, searched from several starting structures in PBEsol, corrected for its size, and set against HSE06's band edges, with the energies of the states that are stable or nearly so from a larger supercell of 120 atoms at four k-points", "program": "VASP 6.6.1 for the supercells and the alignment of the band edges, and our DFT code for the host's permittivities, gap in HSE06 and competing phases, with our own scripts for the search, the relaxations and the size correction", "known_error": "As it's run here, 16 levels of single donors were 0.12 eV from measured ones on average, or 39% of their mean depth. It gave no value for 4 more, which may be the harder ones. The tests of the method as it's run here weren't blind: the calculation, and our rules for which values count, were refined after results on those cases had been seen, though nothing was fitted to them. With earlier builds and no larger supercell, a blind test missed our pass mark on 20 donors, whose depths were 0.15 eV from measured ones on average (75% of the mean depth). Formation energies were checked only for 8 interstitial 3d metals in Si, and were 0.43 eV (16%) from measured ones on average, and mostly too low.", "formation_energies": "They are VASP's, all lowered by 0.02 eV, which is our DFT code's difference from it on single points at a charge of +1, each with its own elements. That is because VASP's PAW files here are lighter."}, "values": {"host_band_gap_in_HSE06_eV": 1.41, "stable_charges": [1, -1], "further_charges_may_be_stable": true, "transition_levels": [{"charges": "+1/-1", "above_valence_band_eV": 0.98, "below_conduction_band_eV": 0.43}], "formation_energy_with_fermi_level_at_valence_band_top_eV": {"+1": 0.81, "0": 1.89, "-1": 2.77}, "formation_energy_with_fermi_level_in_mid_gap_eV": 1.52, "growth_for_these_energies": {"favours_the_defect": "most", "chemical_potentials_from_elements_at_0_K_eV": {"H": -0.71, "Se": -0.48}, "in_equilibrium_with": ["H₂ gas at 1000 K and 1 bar", "elemental Sb"]}}, "bader_charges": {"method": "Bader's partition of r²SCAN+rVV10's density in our DFT code, on VASP's structures and spins, in units of e. They are usually much smaller than formal charges.", "by_the_cell's_charge": {"+1": {"atom_that_it_replaces": -0.68, "nearest_neighbours": [{"element": "Sb", "count": 1, "mean_charge": 1.04, "in_the_perfect_crystal": 1.01}]}, "−1": {"guest": -0.35, "atom_that_it_replaces": -0.68, "nearest_neighbours": [{"element": "Sb", "count": 1, "mean_charge": 0.79, "in_the_perfect_crystal": 1.01}]}}}, "second_code": {"method": "Our DFT code repeated the stable states in r²SCAN+rVV10 as single points on VASP's structures and spins, with its own PAW files and its own energies of the elements. It then searched each for a lower electronic state, with the spin free and the atoms held. The structures, the band edges, any change in a larger supercell and any hydrogen-like estimate are taken from the first calculation, so those aren't checked.", "levels_above_valence_band": {"(+1/−1)": {"VASP_eV": 0.98, "dft_eV": 1.0, "difference_as_percent_of_the_gap": 1.5}}, "formation_energy_from_the_elements_in_mid_gap": {"VASP_eV": 1.31, "dft_eV": 1.29, "difference_as_percent": -1.4}, "search_by_charge": {"+1": "It found no state more than 0.05 eV lower.", "−1": "It found no state more than 0.05 eV lower."}}}, "HSE06": {"method": {"name": "HSE06 supercell at one k-point, with the atoms relaxed from where r²SCAN+rVV10 left them after a search in PBEsol, and corrected for its size, with r²SCAN+rVV10's changes of energy in a larger supercell of 120 atoms at four k-points", "program": "Our DFT code, after the semilocal runs in VASP 6.6.1, with our own scripts for the search, the relaxations and the size correction", "known_error": "As it's run here, 19 levels of single donors were 0.10 eV from measured ones on average, or 32% of their mean depth. It gave no value for 1 more, which may be the harder ones. The tests of the method as it's run here weren't blind: the calculation, and our rules for which values count, were refined after results on those cases had been seen, though nothing was fitted to them. With an earlier build of VASP, no larger supercell and the atoms held, a blind test missed our pass mark on 20 donors, whose depths were 0.13 eV from measured ones on average (59% of the mean depth)."}, "values": {"host_band_gap_eV": 1.44, "stable_charges": [1, -1], "further_charges_may_be_stable": true, "transition_levels": [{"charges": "+1/-1", "above_valence_band_eV": 1.1}]}}, "DD-RSH-CAM": {"method": {"name": "DD-RSH-CAM supercell at one k-point, with the atoms relaxed from where r²SCAN+rVV10 left them after a search in PBEsol, and corrected for its size, with r²SCAN+rVV10's changes of energy in a larger supercell of 120 atoms at four k-points", "program": "Our DFT code, after the semilocal runs in VASP 6.6.1, with our own scripts for the search, the relaxations and the size correction", "known_error": "As it's run here, 20 levels of single donors were 0.15 eV from measured ones on average, or 50% of their mean depth, and mostly too deep. The tests of the method as it's run here weren't blind: the calculation, and our rules for which values count, were refined after results on those cases had been seen, though nothing was fitted to them. With an earlier build of VASP, no larger supercell and the atoms held, a blind test missed our pass mark on 17 donors, whose depths were 0.19 eV from measured ones on average (79% of the mean depth)."}, "values": {"host_band_gap_eV": 1.37, "stable_charges": [1, -1], "transition_levels": [{"charges": "+1/-1", "above_valence_band_eV": 1.03}]}}}, "formation_energy_from_the_elements_in_mid_gap": {"about": "The guest comes from its element at 0 K, and any atom that it replaces returns to its own, so no compound limits their chemical potentials. The Fermi level is in the middle of HSE06's gap, and each method has its own lowest charge there. The elements have r²SCAN's structures and magnetic orders in each method, but for weak moments and moves worth under 0.05 eV, and any change that r²SCAN found in a larger supercell is added in each. Unless it's noted otherwise, the r²SCAN and rev-vdW-DF2 values are VASP's, shifted by our DFT code's difference from it on single points in r²SCAN. The HSE06 value comes from the same code and supercells as its levels, with no dispersion forces. The rev-vdW-DF2 value comes from single points in VASP on r²SCAN's structures and spins, at each charge within 0.5 eV of the lowest in r²SCAN. HSE06's and rev-vdW-DF2's formation energies haven't been checked against measurements.", "r²SCAN+rVV10": {"program": "VASP, shifted towards our DFT code", "charge": 1, "energy_eV": 1.29}, "HSE06": {"program": "our DFT code", "charge": 1, "energy_eV": 1.08, "by_charge_with_fermi_level_at_valence_band_top_eV": {"+1": 0.36, "−1": 2.57}}, "rev-vdW-DF2": {"program": "VASP, shifted towards our DFT code", "charge": 1, "energy_eV": 1.31}, "agreement": {"on_the_sign": "they agree", "spread_eV": 0.23, "spread_as_percent_of_the_mean_size": 19}}, "explaining_quantities": {"about": "These are for the first supercell, and the charges that came out stable, except those whose energy is only an estimate. Each functional relaxes from the last one's structure, and stops once it's predicted to gain under 8 meV more (16 in r²SCAN, after its first step), so distances may be a few hundredths of an Å off its own minimum, or still the last one's. One k-point can split bonds that should be equal, by as much as 6% for a soft centre in a narrow gap, and so a splitting of that size doesn't show a real distortion. A guest's move off its site may be false too. Orbitals are Kohn–Sham ones at the supercell's one k-point, which misses the band edges, and count from that functional's own valence-band top with no correction for the cell's charge, so they aren't transition levels. The nearest atoms needn't all be bonded.", "host_band_edges_on_r²SCAN+rVV10's_structure_with_the_mean_potentials_aligned": {"r²SCAN+rVV10": {"valence_band_top_eV": 0.0, "conduction_band_bottom_eV": 1.09}, "HSE06": {"valence_band_top_eV": -0.21, "conduction_band_bottom_eV": 1.21}}, "host_static_permittivity_in_r²SCAN_principal_values": [12.8, 101.4, 108.6], "r²SCAN+rVV10": {"moments_and_shares": "within VASP's atomic spheres", "nearest_atoms_of_the_replaced_atom_Å": {"Sb": [2.68, 2.69, 3.23]}, "by_charge": {"+1": {"nearest_atoms_Å": {"Sb": [1.75], "Se": [3.16, 3.24]}, "guest_off_its_site_Å": 0.88, "largest_move_of_a_host_atom_Å": 0.42, "the_cell's_moment_μB": 0, "highest_filled_orbital": {"eV": -0.08, "percent_on_the_guest": 0}, "lowest_empty_orbital": {"eV": 1.3, "percent_on_the_guest": 0}}, "-1": {"nearest_atoms_Å": {"Sb": [1.75, 2.7], "Se": [3.13]}, "guest_off_its_site_Å": 1.21, "largest_move_of_a_host_atom_Å": 0.76, "the_cell's_moment_μB": 0, "highest_filled_orbital": {"eV": 0.26, "percent_on_the_guest": 0}, "lowest_empty_orbital": {"eV": 1.33, "percent_on_the_guest": 0}}}}, "HSE06": {"moments_and_shares": "Hirshfeld's and Voronoi's, in our DFT code", "nearest_atoms_of_the_replaced_atom_Å": {"Sb": [2.66, 2.67, 3.27]}, "by_charge": {"+1": {"nearest_atoms_Å": {"Sb": [1.75], "Se": [3.13, 3.19]}, "guest_off_its_site_Å": 0.9, "largest_move_of_a_host_atom_Å": 0.43, "the_cell's_moment_μB": 0, "highest_filled_orbital": {"eV": -0.08, "percent_on_the_guest": 0}, "lowest_empty_orbital": {"eV": 1.76, "percent_on_the_guest": 1}}, "-1": {"nearest_atoms_Å": {"Sb": [1.73, 2.73], "Se": [3.13]}, "guest_off_its_site_Å": 1.21, "largest_move_of_a_host_atom_Å": 0.78, "the_cell's_moment_μB": 0, "highest_filled_orbital": {"eV": 0.3, "percent_on_the_guest": 3}, "lowest_empty_orbital": {"eV": 1.82, "percent_on_the_guest": 0}}}}, "DD-RSH-CAM": {"moments_and_shares": "Hirshfeld's and Voronoi's, in our DFT code", "nearest_atoms_of_the_replaced_atom_Å": {"Sb": [2.67, 2.67, 3.26]}, "by_charge": {"+1": {"nearest_atoms_Å": {"Sb": [1.75], "Se": [3.15, 3.2]}, "guest_off_its_site_Å": 0.89, "largest_move_of_a_host_atom_Å": 0.42, "the_cell's_moment_μB": 0, "highest_filled_orbital": {"eV": -0.09, "percent_on_the_guest": 0}, "lowest_empty_orbital": {"eV": 1.67, "percent_on_the_guest": 1}}, "-1": {"nearest_atoms_Å": {"Sb": [1.75, 2.71], "Se": [3.11]}, "guest_off_its_site_Å": 1.22, "largest_move_of_a_host_atom_Å": 0.77, "the_cell's_moment_μB": 0, "highest_filled_orbital": {"eV": 0.3, "percent_on_the_guest": 3}, "lowest_empty_orbital": {"eV": 1.71, "percent_on_the_guest": 0}}}}}, "structure": {"host": {"relaxed_in": "r²SCAN+rVV10", "relaxed_by": "our DFT code", "cell": {"a": 12.011, "b": 3.989, "c": 11.609}, "sites": [["Sb", "4c", 0.0304, 0.25, 0.171], ["Sb", "4c", 0.3552, 0.25, 0.9615], ["Se", "4c", 0.0531, 0.25, 0.6286], ["Se", "4c", 0.2104, 0.25, 0.3061], ["Se", "4c", 0.3721, 0.25, 0.5542]], "starting_structure": "a measured one from the Crystallography Open Database"}, "defect_in_r²SCAN+rVV10": {"supercell_vectors_Å": [[0.0, 0.0, -11.609], [0.0, -11.966, 0.0], [-12.011, 0.0, 0.0]], "the_16_nearest_atoms_from_the_guest_by_charge_Å": {"+1": [["Sb", 0.84, 1.22, 0.93], ["Se", -1.3, 1.26, 2.59], ["Se", -0.38, 3.2, -0.37], ["Se", 2.69, 1.29, -1.6], ["Sb", 0.92, -3.0, 1.36], ["Sb", 1.55, -0.7, -3.09], ["Sb", -3.09, 1.3, -1.37], ["Se", -2.22, -0.72, -3.13], ["Se", 1.87, -0.72, 3.38], ["Se", -1.36, -2.66, 2.56], ["Se", 2.57, -2.59, -1.51], ["Se", -4.2, -0.7, 0.61], ["Sb", -3.05, -2.73, -1.35], ["Sb", -0.53, -0.71, 4.41], ["Sb", 1.53, 3.3, -2.87], ["Se", -0.28, -4.81, -0.23]], "-1": [["Sb", 1.27, -0.28, 1.18], ["Sb", -2.43, -0.84, -0.81], ["Se", 0.27, -3.11, 0.13], ["Se", -1.58, 1.16, -2.57], ["Se", -0.72, -0.69, 3.15], ["Se", 3.2, -0.7, -0.95], ["Sb", 2.23, 1.24, -2.57], ["Sb", 1.64, 2.86, 1.61], ["Se", -3.51, 1.16, 1.18], ["Sb", -2.38, 3.21, -0.77], ["Se", -1.68, -2.82, -2.62], ["Sb", 2.13, -2.83, -2.29], ["Se", -0.57, 3.09, 3.13], ["Se", -3.51, -2.82, 1.13], ["Se", 3.39, 3.15, -1.01], ["Se", 1.24, -0.83, -4.63]]}}}, "notes": {"on all the methods": ["Charges from +1 to −1 were calculated, in a supercell of 60 atoms whose images lie 11.6 Å apart. There, at one mean-value k-point, away from Γ, VASP relaxed 61 defect structures with PBEsol, and then, with r²SCAN+rVV10, the best at each charge that the defect held. A relaxation stops, often at its first step in the second functional, once it is predicted to gain under 4 meV more in the first or 8 meV in the second (16 after its first step), and that gain is counted. One that runs out of steps may have up to 50 meV left. The size correction (after Kumagai and Oba) uses a static permittivity of 13 to 109 by axis. Of the structures in PBEsol, 20 began from random distortions on the reported site, at charges of +1, 0 and −1. Where PBEsol left other forms near the best there, the lowest few were relaxed in r²SCAN+rVV10 too. Last, six in PBEsol began from the best structure of a nearby charge. That stage found no clearly lower state that is counted. Each of three sites of Se had its own search through the charges. The numbers here are for the site Se3, on which the defect costs least in r²SCAN+rVV10, to within 0.05 eV, at a charge of −1.", "The levels on the other sites are only for information, and are from r²SCAN+rVV10's energies in the first supercell, counted from HSE06's valence-band top. On Se2 it costs 0.01 eV more in mid-gap, and has (+1/−1) at 1.25 eV. On Se1 it costs 0.06 eV less in mid-gap, and has (+1/−1) at 1.11 eV.", "Only the nearest neighbours are listed, so longer bonds may be left out.", "An element's sites are numbered in the order in which the structure lists them.", "Every value leaves out spin–orbit coupling, which in r²SCAN+rVV10 narrows the host's gap by 0.09 eV (8%).", "The host was relaxed with its symmetry kept. On a coarser k-mesh that both codes took, VASP's gap with the supercell's PAW files differs from our DFT code's in HSE06 by −0.030 eV (−2.1%), and in DD-RSH-CAM by −0.054 eV (−4.0%). The conduction-band bottom is set by our DFT code's gap, so depths below it from VASP's cells would change by as much against VASP's own.", "DD-RSH-CAM's share of exact exchange comes from the electronic permittivity in r²SCAN, and wasn't made self-consistent. Fitted to the screening in the random-phase approximation on r²SCAN's bands, its inverse range is 1.19 Å⁻¹.", "The search can still miss a lower structure. In 91 settled defects of a random sample, twelve further random starting structures at each charge that they held lowered the least energy at some Fermi level by over 0.1 eV in 11, in r²SCAN's first supercell. The median of those falls was 0.4 eV (17% of the gap), and the largest 1.9 eV. Counting unstable charges too, 27 of 424 states fell by over 0.1 eV. This record's values include no such further random structures.", "To scale any error here, 0.1 eV is 7.1% of this crystal's gap in HSE06. The tests and other runs of ours that the methods' notes cite mostly used earlier builds of the programs."], "on r²SCAN+rVV10": ["Aligned by the mean electrostatic potential, HSE06's valence-band top lies 0.21 eV below r²SCAN+rVV10's, and its conduction-band bottom 0.12 eV above r²SCAN+rVV10's, whose gap is 1.09 eV with the supercell's settings. Unless it is said below, a deep level stays put while those edges move, so its depth changes by that edge's shift.", "With r²SCAN+rVV10, VASP also relaxed the states that are stable or nearly so in a larger supercell, of 120 atoms whose images lie 16.7 Å apart, and corrected them likewise. That changed their energies by −0.01 eV at +1, −0.01 eV at 0 and +0.03 eV at −1. In that cell they and the perfect crystal were last relaxed with four k-points in place of one, which by itself changed their energies by up to 0.02 eV. The results include those changes, while the structures and the relaxation that follows a capture are the first cell's. Any other charge takes the change of the nearest one that was repeated. Counting from the valence-band top, the first cell alone gave (+1/−1) at 0.96 eV.", "The level (+1/−1) takes more than one electron at once, but there the charge 0 lies 0.09 eV higher, so near that a negative U isn't shown.", "At a charge of +1, it has 1 Sb at 1.75 Å, where Se had 3 Sb at 2.68 to 3.23 Å (of which 2 Sb are now 3.42 to 3.53 Å away), and lies 0.9 Å off the site. At a charge of −1, it has 1 Sb at 1.75 Å, where Se had 3 Sb at 2.68 to 3.23 Å (of which 2 Sb are now 3.62 to 3.67 Å away), and lies 1.2 Å off the site, and one Sb atom has moved 0.8 Å towards the defect's site.", "At a charge of −1 the defect can capture a hole from the valence-band top, which frees 0.89 eV. The atoms then move, by 8.6 amu^½ Å in mass-weighted distance, and give 0.50 eV to phonons, so the emission peaks at 0.39 eV. Of that relaxation, 0.08 eV is the correction for the cell's size, mostly for the ions' polarisation beyond it. The motion and its forces are only those within the cell. By the forces that set off that motion, the phonons' mean energy is 12 meV, and so the Huang–Rhys factor is 43. That makes the band 0.18 eV wide at half its height in the cold, and 0.38 eV at 300 K. The two states' parabolas cross 0.08 eV up, which is the classical barrier to capture without light. Any error in HSE06's gap passes into these energies. This capture is at the level (0/−1), 0.89 eV above the valence-band top and 0.52 eV below the conduction-band bottom. That isn't among the levels above, since the state at a charge of 0 misses being stable by 0.09 eV where it comes nearest. In that state, with one unpaired electron and 50% of the atoms' spin on one Sb, it has 1 Sb at 1.76 Å, where Se had 3 Sb at 2.68 to 3.23 Å (of which 2 Sb are now 3.56 to 3.60 Å away), and lies 1.0 Å off the site. Stiff modes rule the phonons' mean energy, so the Huang–Rhys factor is a lower bound. In our tests of an earlier version of this method in GaN, emission peaks were 0.15 to 0.9 eV too low, or 4 to 26% of its gap.", "H₂ is taken as no richer than at 1000 K and 1 bar, and all else is at 0 K.", "The chemical potentials rest on energies at 0 K in r²SCAN+rVV10, by our DFT code, of the elements, the host and any competing phases, each relaxed within its symmetry and searched for lower magnetic states in small cells. Those phases were picked from lists of known and predicted crystals by earlier calculations and learned potentials' estimates, so one may have been missed. Unmeasured cells that seem to be only the host with a little of the guest weren't counted."], "on HSE06": ["Our DFT code then relaxed the perfect cell and three of the defect's structures in HSE06, on the same lattice but without dispersion forces. The perfect cell's atoms moved by up to 0.03 Å, which gained 0.14 eV, and the defect's structures were given the same moves beforehand. The valence-band top and the gap of 1.44 eV are HSE06's by our DFT code for the crystal's own cell, whose atoms were relaxed likewise, but on a k-mesh and with its symmetry kept. That widened the gap by 0.03 eV.", "At each structure's end our DFT code searched for a lower electronic state, with the net spin free. The atoms were held in that search, so it can miss a state that is lower only once they have moved. For the states that count it found none more than 0.03 eV lower.", "With r²SCAN+rVV10, VASP also relaxed the states that are stable or nearly so in a larger supercell, of 120 atoms whose images lie 16.7 Å apart, and corrected them likewise. That changed their energies by −0.01 eV at +1, −0.01 eV at 0 and +0.03 eV at −1. In that cell they and the perfect crystal were last relaxed with four k-points in place of one, which by itself changed their energies by up to 0.02 eV. HSE06 wasn't run in that cell, and its energies at those charges are given the same changes. Any other charge takes the change of the nearest one that was repeated.", "As the Fermi level rises through the gap, the defect's charge goes from +1 to −1. (+1/−1) lies 1.10 eV above the valence-band top and 0.34 eV below the conduction-band bottom. It takes more than one electron at once, but there the charge 0 lies 0.09 eV higher, so near that a negative U isn't shown.", "Counting from the valence-band top, the study from r²SCAN+rVV10's energies, in HSE06's gap of 1.41 eV on r²SCAN's structure, has (+1/−1) at 0.98 eV.", "At a charge of +1, it has 1 Sb at 1.75 Å, where Se had 2 Sb at 2.66 Å (of which 1 Sb is now 3.53 Å away), and lies 0.9 Å off the site. At a charge of −1, it has 1 Sb at 1.73 Å, where Se had 2 Sb at 2.66 Å (of which 1 Sb is now 3.67 Å away), and lies 1.2 Å off the site, and one Sb atom has moved 0.8 Å towards the defect's site.", "The defect's own relaxation in HSE06 gained 0.04 eV at +1, 0.03 eV at 0 and 0.02 eV at −1.", "The following capture's numbers are only for information, and aren't settled, since one of its two states isn't counted as stable. At a charge of −1 the defect can capture a hole from the valence-band top, which frees 1.01 eV. The atoms then move, by 9.7 amu^½ Å in mass-weighted distance, and give 0.67 eV to phonons, so the emission peaks at 0.34 eV. Of that relaxation, 0.09 eV is the correction for the cell's size, mostly for the ions' polarisation beyond it. The motion and its forces are only those within the cell. By the forces that set off that motion, the phonons' mean energy is 10 meV, and so the Huang–Rhys factor is 69. That makes the band 0.19 eV wide at half its height in the cold, and 0.44 eV at 300 K. The two states' parabolas cross 0.04 eV up, which is the classical barrier to capture without light. Any error in HSE06's gap passes into these energies. This capture is at the level (0/−1), 1.01 eV above the valence-band top and 0.44 eV below the conduction-band bottom. That isn't among the levels above, since the state at a charge of 0 misses being stable by 0.09 eV where it comes nearest. In that state, with one unpaired electron and 56% of the atoms' spin on one Sb, it has 1 Sb at 1.72 Å, where Se had 2 Sb at 2.66 Å (of which 1 Sb is now 3.57 Å away), and lies 1.1 Å off the site."], "on DD-RSH-CAM": ["Our DFT code then relaxed the perfect cell and three of the defect's structures in DD-RSH-CAM, on the same lattice but without dispersion forces. The perfect cell's atoms moved by up to 0.03 Å, which gained 0.07 eV, and the defect's structures were given the same moves beforehand. The valence-band top and the gap of 1.37 eV are DD-RSH-CAM's by our DFT code for the crystal's own cell, whose atoms were relaxed likewise, but on a k-mesh and with its symmetry kept. That widened the gap by 0.02 eV. DD-RSH-CAM's share of exact exchange falls from 100% at short range to 7% at long range, which is the inverse of the crystal's electronic permittivity, and is half way between at 0.4 Å.", "At each structure's end our DFT code searched for a lower electronic state, with the net spin free. The atoms were held in that search, so it can miss a state that is lower only once they have moved. For the states that count it found none more than 0.03 eV lower.", "With r²SCAN+rVV10, VASP also relaxed the states that are stable or nearly so in a larger supercell, of 120 atoms whose images lie 16.7 Å apart, and corrected them likewise. That changed their energies by −0.01 eV at +1, −0.01 eV at 0 and +0.03 eV at −1. In that cell they and the perfect crystal were last relaxed with four k-points in place of one, which by itself changed their energies by up to 0.02 eV. DD-RSH-CAM wasn't run in that cell, and its energies at those charges are given the same changes. Any other charge takes the change of the nearest one that was repeated.", "As the Fermi level rises through the gap, the defect's charge goes from +1 to −1. (+1/−1) lies 1.03 eV above the valence-band top and 0.34 eV below the conduction-band bottom. It takes more than one electron at once (negative U), and there the charge 0 lies 0.11 eV higher.", "Counting from the valence-band top, the study from r²SCAN+rVV10's energies, in HSE06's gap of 1.4 eV, has (+1/−1) at 0.98 eV. That puts (+1/−1) 0.43 eV below HSE06's conduction-band bottom.", "At a charge of +1, it has 1 Sb at 1.75 Å, where Se had 2 Sb at 2.67 Å (of which 1 Sb is now 3.49 Å away), and lies 0.9 Å off the site. At a charge of −1, it has 1 Sb at 1.75 Å, where Se had 2 Sb at 2.67 Å (of which 1 Sb is now 3.69 Å away), and lies 1.2 Å off the site, and one Sb atom has moved 0.8 Å towards the defect's site.", "The defect's own relaxation in DD-RSH-CAM gained 0.02 eV at +1, 0.02 eV at 0 and 0.02 eV at −1.", "The following capture's numbers are only for information, and aren't settled, since one of its two states isn't counted as stable. At a charge of −1 the defect can capture a hole from the valence-band top, which frees 0.92 eV. The atoms then move, by 9.4 amu^½ Å in mass-weighted distance, and give 0.58 eV to phonons, so the emission peaks at 0.34 eV. Of that relaxation, 0.08 eV is the correction for the cell's size, mostly for the ions' polarisation beyond it. The motion and its forces are only those within the cell. By the forces that set off that motion, the phonons' mean energy is 17 meV, and so the Huang–Rhys factor is 34. That makes the band 0.23 eV wide at half its height in the cold, and 0.41 eV at 300 K. The two states' parabolas cross 0.05 eV up, which is the classical barrier to capture without light. Any error in DD-RSH-CAM's gap passes into these energies. This capture is at the level (0/−1), 0.92 eV above the valence-band top and 0.46 eV below the conduction-band bottom. That isn't among the levels above, since the state at a charge of 0 misses being stable by 0.11 eV where it comes nearest. In that state, with one unpaired electron and 53% of the atoms' spin on one Sb, it has 1 Sb at 1.72 Å, where Se had 2 Sb at 2.67 Å (of which 1 Sb is now 3.54 Å away), and lies 1.1 Å off the site."]}, "run_times": ["HSE06 single point, with a search for lower states, in our DFT code, 2 runs (60 atoms): 1,012 to 1,130 s each on 8 vCPUs (AMD EPYC, Intel Xeon).", "HSE06 relaxation, with a search for lower states, in our DFT code, 4 runs (60 atoms): 1,159 to 2,091 s each on 8 vCPUs (AMD EPYC, Intel Xeon).", "HSE06 band edges of the host in our DFT code, 2 runs (20 atoms): 64 to 227 s each on 16 vCPUs (Intel Xeon).", "HSE06 relaxation of the host's own cell in our DFT code (20 atoms): 90 s on 8 vCPUs (AMD EPYC).", "DD-RSH-CAM single point, with a search for lower states, in our DFT code, 2 runs (60 atoms): 968 to 1,050 s each on 8 vCPUs (AMD EPYC).", "DD-RSH-CAM relaxation, with a search for lower states, in our DFT code, 4 runs (60 atoms): 1,059 to 3,841 s each on 8 vCPUs (AMD EPYC, Intel Xeon).", "DD-RSH-CAM band edges of the host in our DFT code, 2 runs (20 atoms): 96 to 157 s each on 16 vCPUs (Intel Xeon).", "DD-RSH-CAM relaxation of the host's own cell in our DFT code (20 atoms): 147 s on 8 vCPUs (AMD EPYC).", "HSE06 single point of a reference in our DFT code, 2 runs (2 to 3 atoms): 5 to 26 s each on 8 vCPUs (AMD EPYC).", "r²SCAN+rVV10 single point, with a search for lower states, in our DFT code, 3 runs (60 atoms): 58 to 113 s each on 8 vCPUs (AMD EPYC, Intel Xeon).", "r²SCAN+rVV10 single point of a reference in our DFT code, 2 runs (2 to 3 atoms): 4 to 6 s each on 8 vCPUs (AMD EPYC, Intel Xeon)."]}